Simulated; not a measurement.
{"formula": "Fe2GaCl8", "space_group": "Cm", "property": "magnetic ground state among collinear orders", "method": {"name": "r²SCAN+U+rVV10 (U = 2.5 eV on Fe)", "program": "dft", "known_error": "On oxides and halides with a U in our tests, it told rightly whether a magnet has a net moment or is an antiferromagnet in 158 of 184, missed measured ordered moments by 0.3 μB on average, and gave an order to 10 of 11 that really have none. Its competing phases and elements may have used any of our builds. Put on one zero, their energies agreed within 0.13 meV per atom in nine of ten, but about one magnetic run in fifty ended in another state."}, "notes": ["The moments are spins alone, and a site's is that within a sphere whose radius is about 0.4 of its atom's shortest bond.", "A label such as Fe1 counts that element's sites, in the structure's order.", "In our tests on five chlorides and bromides, the gap in r²SCAN with a U was up to 1.5 eV too narrow.", "With a U, an order of the d orbitals can distort a crystal far more than it really does."], "caution": "Some of these results are doubtful; see the notes after them.", "values": {"magnetic_order": "ferromagnetic", "kind_of_order_is_decided_in_this_method": false, "net_moment_μB_per_formula_unit": 9.0, "magnetisation_T": 0.38, "site_moments_μB": {"Fe1": 3.44, "Fe2": 3.86, "Cl1": 0.04, "Cl2": 0.13, "Cl4": 0.08, "Cl3": 0.21, "Cl5": 0.04, "Cl6": 0.11}, "list_of_orders_from_another_structure_or_filling": [{"order": "spins opposed in half of the Fe–Fe pairs at 4.28 Å, none at 4.49 Å and none at 6.00 Å", "energy_meV_per_magnetic_atom": -0.4}, {"order": "spins opposed in all of the Fe–Fe pairs at 4.28 Å, none at 4.49 Å and none at 6.00 Å", "energy_meV_per_magnetic_atom": -0.3}, {"order": "parallel spins", "energy_meV_per_magnetic_atom": 0}, {"order": "spins opposed in all of the Fe–Fe pairs at 4.28 Å, all at 4.49 Å and none at 6.00 Å", "energy_meV_per_magnetic_atom": 2.4}]}, "structure": {"cell": {"a": 13.253, "b": 7.015, "c": 6.003, "beta": 90.85}, "sites": [["Fe", "2a", 0, 0, 0], ["Fe", "2a", 0.3328, 0, 0.8359], ["Ga", "2a", 0.1611, 0, 0.4141], ["Cl", "2a", 0.012, 0, 0.6153], ["Cl", "2a", 0.3327, 0, 0.2044], ["Cl", "2a", 0.4871, 0, 0.7333], ["Cl", "2a", 0.8411, 0, 0.0962], ["Cl", "4b", 0.1037, 0.2341, 0.1785], ["Cl", "4b", 0.2431, 0.2316, 0.6531]], "relaxed_in": "r²SCAN+U+rVV10 (U = 2.5 eV on Fe)", "starting_structure": "a calculated one from the Alexandria database"}, "ground_state": {"method": "r²SCAN+U+rVV10", "program": "dft", "energy_above_hull_meV_per_atom": 118}, "notes_on_the_results": {"notes": ["By their coarse meshes of k-points, the list's energies can be several meV off.", "The runs in the list of orders had another structure, spin state or filling of the orbitals than the ground state, so their energies don't measure the coupling of its spins.", "The crystal's relaxation moved far from the starting structure.", "The crystal's relaxation began in space group C2/m with 11 atoms in the primitive cell, and didn't keep that symmetry.", "The magnetic order is undecided, since an order that lay near or below parallel spins in rougher runs has no final run on this structure. The values are for the lowest that has one.", "This is the lowest state found from 18 collinear starts. The list's distances and energies, per Fe, are from rougher runs with fewer k-points, on the structure to which parallel spins first relaxed. With the two compared states relaxed and with the full k-points, the best other state (spins opposed in all of the pairs at 4.28 Å, all at 4.49 Å and none at 6.00 Å) lies 3.2 meV per Fe higher. The list leaves out further states, from +6.2 up. In the list, the states at −0.4, −0.3 and 0 are metals.", "Parallel spins gain 88 meV per Fe by a distortion that changes the crystal's symmetry, to which an opposed order led.", "Another order, which lay 0.4 meV per Fe below parallel spins in the rougher runs, has no final run on this state's structure. So their lead may be smaller.", "The electrons with a U may settle in several states, and this is the lowest that a search found in this cell. The orbitals with a U have less symmetry than the starting structure, and the atoms were free to follow."]}}